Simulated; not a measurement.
{"formula": "KPuIrO6", "space_group": "Imma", "property": "Bader charges", "method": {"name": "r²SCAN+U (U = 1 eV on Pu), with Bader's analysis of the density", "program": "our DFT code", "known_error": "In our tests on over 100 crystals, our DFT code's and VASP's mean charges of an element differed by 0.01 e in the median, and by about 0.3 e at most, in perchlorates, where our DFT code's match a calculation with all the electrons."}, "notes": ["Sites are numbered by element in the order of the structure's list, and are given only where an element's atoms differ by 0.05 e or more.", "A Bader charge is not an oxidation state: in a salt it's usually smaller, and in an alloy it also counts how the atoms share the space.", "Our own script averages the atoms' charges, and gives any maximum of the density on a bond between two like atoms of a non-metal or metalloid to those atoms.", "Electrons between the atoms, as in an electride, count as an atom's unless the density has a maximum there.", "The values leave out spin–orbit coupling.", "The remaining notes are on the crystal's structure and ground state.", "The magnetic orders were compared without spin–orbit coupling, which is strong on Ir, and can change which is lowest.", "r²SCAN+U can choose the wrong magnetic order, or give one to a crystal that really has none."], "caution": "The crystal's structure or ground state is in some doubt; see the notes after the results.", "structure": {"cell": {"a": 7.194, "b": 7.816, "c": 10.484}, "sites": [["K", "4e", 0, 0.25, 0.5768], ["Pu", "4a", 0, 0, 0], ["Ir", "4c", 0.25, 0.25, 0.25], ["O", "4e", 0, 0.25, 0.3039], ["O", "4e", 0, 0.25, 0.9269], ["O", "16j", 0.2082, 0.0733, 0.1229]], "relaxed_in": "r²SCAN+U (U = 1 eV on Pu)", "starting_structure": "a calculated one from the Alexandria database"}, "values": {"mean_charges_e": {"K": 0.92, "Pu": 2.68, "Ir": 2.2, "O": -0.97}, "charges_of_unlike_sites_e": {"O1": -0.89, "O2": -1.04, "O3": -0.97}, "mean_basin_volumes_Å3": {"K": 23.9, "Pu": 14.2, "Ir": 11.0, "O": 15.5}}, "ground_state": {"method": "r²SCAN+U", "program": "our DFT code", "energy_above_hull_meV_per_atom": 129, "magnetic_order": "ferrimagnetic"}, "notes_on_the_results": {"notes": ["The basins leave out 4% of the cell, where the density is under 0.001 electrons per bohr³.", "The remaining notes are on the crystal's structure and ground state.", "The ground state's moments on plutonium are the spins alone, without the orbital moments that spin–orbit coupling brings. The real moments on plutonium, and their order, may be quite different, or they may vanish.", "The crystal comes out as a metal with its U, which suits insulators: a U favours moments, and an order of charges or orbitals that would open a gap can be missed."]}, "run_times": {"this_property": ["Our DFT code, r²SCAN+U single point with Bader charges (18 atoms, 7×7×7 k-mesh, spin-polarised): 92 s on 16 vCPUs (Intel Xeon)."]}}